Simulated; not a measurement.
{"formula": "TiTa4S10", "space_group": "R3m", "property": "magnetic ground state among collinear orders", "method": {"name": "r²SCAN+rVV10", "program": "dft", "known_error": "On metals with no moment on V to Ni or in an f shell in our tests, it told rightly whether a magnet has a net moment or is an antiferromagnet in 4 of 7, gave moments to 7 of 18 that have no magnetic order, and made weak magnets' moments several times too large. Its competing phases and elements may have used any of our builds. Put on one zero, their energies agreed within 0.13 meV per atom in nine of ten, but about one magnetic run in fifty ended in another state."}, "notes": ["The moments are spins alone, and a site's is that within a sphere whose radius is about 0.4 of its atom's shortest bond.", "A label such as Ta1 counts that element's sites, in the structure's order.", "The values with spin–orbit coupling rest on a further run, with no atom moved and the spins started along c. All the others leave it out.", "The magnetic orders were compared without spin–orbit coupling, which is strong on Ta, and can change which is lowest."], "caution": "Some of these results are doubtful; see the notes after them.", "structure": {"cell": {"a": 3.328, "c": 91.934}, "sites": [["Ti", "3a", 0, 0, 0], ["Ta", "3a", 0, 0, 0.2001], ["Ta", "3a", 0, 0, 0.3997], ["Ta", "3a", 0, 0, 0.6004], ["Ta", "3a", 0, 0, 0.7999], ["S", "3a", 0, 0, 0.0495], ["S", "3a", 0, 0, 0.0833], ["S", "3a", 0, 0, 0.2501], ["S", "3a", 0, 0, 0.284], ["S", "3a", 0, 0, 0.4497], ["S", "3a", 0, 0, 0.4835], ["S", "3a", 0, 0, 0.6504], ["S", "3a", 0, 0, 0.683], ["S", "3a", 0, 0, 0.8499], ["S", "3a", 0, 0, 0.8838]], "relaxed_in": "r²SCAN+rVV10", "starting_structure": "a calculated one, made by putting other elements into a structure from the Materials Project or the Crystallography Open Database and relaxing it with the learned potential PET-OMat"}, "values": {"magnetic_order": "ferromagnetic", "kind_of_order_is_decided_in_this_method": false, "net_moment_μB_per_formula_unit": 2.68, "magnetisation_T": 0.11, "site_moments_μB": {"Ta1": 0.3, "Ta2": 0.3, "Ta3": 0.3, "Ta4": 0.3}, "spin_polarisation_at_fermi_level_percent": -47, "with_spin_orbit": {"sizes_of_spin_moments_μB": {"Ta": 0.2}, "net_spin_moment_μB_per_formula_unit": 1.79}, "without_it_on_the_same_k_points": {"sizes_of_spin_moments_μB": {"Ta": 0.23}, "net_spin_moment_μB_per_formula_unit": 2.09}, "list_of_orders": [{"order": "spins opposed in none of the Ta1–Ta4 pairs at 6.44 Å, none of the Ta2–Ta4 pairs at 6.44 Å, none of the Ta1–Ta3 pairs at 6.44 Å and all of the Ta2–Ta3 pairs at 12.34 Å", "energy_meV_per_magnetic_atom": 0.0}, {"order": "parallel spins", "energy_meV_per_magnetic_atom": 0}, {"order": "spins opposed in all of the Ta1–Ta4 pairs at 6.44 Å, none of the Ta2–Ta4 pairs at 6.44 Å, none of the Ta1–Ta3 pairs at 6.44 Å and all of the Ta2–Ta3 pairs at 12.34 Å", "energy_meV_per_magnetic_atom": 0.1}]}, "ground_state": {"method": "r²SCAN+rVV10", "program": "dft", "energy_above_hull_meV_per_atom": 36}, "notes_on_the_results": {"notes": ["By their coarse meshes of k-points, the list's energies can be several meV off.", "The polarisation is averaged over about 0.1 eV, and is negative since it favours the minority spin.", "The crystal's relaxation moved far from the starting structure.", "The magnetic order is undecided, since the lowest states are too close to rank with confidence. One of them has opposed spins and no net moment, and the values are for another. DFT often gives a metal weak moments that the real one lacks, so this one's may not be real.", "This is the lowest state found from 43 collinear starts. The list's distances and energies, per Ta, are from rougher runs with fewer k-points, on the structure relaxed from parallel spins. With the two compared states relaxed and with the full k-points, the best other state lies within 0.1 meV per Ta of it. The list leaves out further states, from +0.1 up.", "It isn't a half-metal: the minority spin has a gap of 0.28 eV, but the Fermi level lies 0.16 eV above it."]}}